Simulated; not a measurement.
{"formula": "K4CoMo4O15", "space_group": "P-1", "property": "effective masses", "method": {"name": "r²SCAN+U without spin–orbit coupling or phonons, as the bare bands' conductivity masses, averaged over each edge's carriers at 300 K", "program": "The DFT code and BoltzTraP2 26.3.1"}, "notes": ["A carrier's mass is the harmonic mean over directions.", "The distance to the next band is the least at one k-point, among the states within 0.1 eV of the edge.", "The moments are held in their order, which a real crystal may have lost at 300 K. Another order, even of nearly the same energy, can halve or double a heavy mass.", "Values are capped at 50 mₑ. A heavier mass is only rough, and the interpolation's noise can make it far too light.", "These masses can depend strongly on the U, and with the same U two codes differed by a quarter in one of our tests. Real carriers in such a crystal may hop as small polarons, which are left out.", "Coordinates of k are in the reciprocal axes of the conventional cell.", "The remaining notes are on the crystal's structure and ground state.", "The crystal's structure is within 0.1 Å of space group P-3.", "In our tests on oxides, the gap in r²SCAN with a U missed measured ones by 0.5 eV on average, and was about as often too wide as too narrow.", "r²SCAN+U can choose the wrong magnetic order, or give one to a crystal that really has none.", "With a U, an order of the d orbitals can distort a crystal far more than it really does."], "caution": "Some of these results are doubtful; see the notes after them.", "structure": {"cell": {"a": 8.163, "b": 10.295, "c": 10.299, "alpha": 119.96, "beta": 90.04, "gamma": 90}, "sites": [["K", "1a", 0, 0, 0], ["K", "1d", 0.5, 0, 0], ["K", "2i", 0.1381, 0.0926, 0.6973], ["K", "2i", 0.139, 0.3033, 0.3962], ["K", "2i", 0.1388, 0.6047, 0.9075], ["Co", "2i", 0.4717, 0.3316, 0.6663], ["Mo", "2i", 0.1457, 0.6665, 0.3335], ["Mo", "2i", 0.3645, 0.3411, 0.014], ["Mo", "2i", 0.3643, 0.9862, 0.3262], ["Mo", "2i", 0.3652, 0.6741, 0.6604], ["O", "2i", 0.054, 0.5197, 0.3454], ["O", "2i", 0.0539, 0.6547, 0.175], ["O", "2i", 0.0539, 0.825, 0.48], ["O", "2i", 0.2104, 0.2186, 0.0056], ["O", "2i", 0.2114, 0.7887, 0.7828], ["O", "2i", 0.2106, 0.994, 0.2114], ["O", "2i", 0.3406, 0.1476, 0.5084], ["O", "2i", 0.341, 0.3628, 0.8531], ["O", "2i", 0.342, 0.4919, 0.6391], ["O", "2i", 0.3442, 0.8146, 0.3352], ["O", "2i", 0.3448, 0.5215, 0.1857], ["O", "2i", 0.3448, 0.666, 0.48], ["O", "2i", 0.4402, 0.2606, 0.27], ["O", "2i", 0.441, 0.0096, 0.7386], ["O", "2i", 0.4413, 0.7292, 0.9909]], "relaxed_in": "r²SCAN+U (U = 2.3 eV on Co and 2.7 eV on Mo)", "starting_structure": "a measured one from the Crystallography Open Database"}, "values": {"electron_mass_mₑ": 21, "electron_masses_by_direction_mₑ": {"at 15° from the normal to the ac plane": 11, "at 15° from c": 30, "at 2° from the normal to the bc plane": "over 50"}, "electron_density_of_states_mass_mₑ": 11, "effective_density_of_conduction_states_at_300_K_per_cm3": 9e+20, "conduction_bottom_at": "Γ", "distance_to_the_next_conduction_band_of_its_spin_eV": 0.08, "hole_mass_mₑ": "over 50", "hole_masses_by_direction_mₑ": {"at 4° from the normal to the bc plane": "over 50", "at 7° from c": "over 50", "at 5° from the normal to the ac plane": "over 50"}, "hole_density_of_states_mass_mₑ": 14, "effective_density_of_valence_states_at_300_K_per_cm3": 1.3e+21, "valence_top_at": "zone-boundary point k = (0, 0, 0.5)", "distance_to_the_next_valence_band_of_its_spin_eV": 0.04}, "ground_state": {"method": "r²SCAN+U", "program": "dft", "energy_above_hull_meV_per_atom": 0, "magnetic_order": "antiferromagnetic"}, "notes_on_the_results": {"notes": ["Electrons, whose edge lies at Γ: 10.9 mₑ at 15° from the normal to the ac plane, 29.9 at 15° from c and 56 at 2° from the normal to the bc plane, with a harmonic mean of 21.0. Their density-of-states mass, with all bands and valleys, is 10.9 mₑ. At the edge's own wavevector, the next band of its spin lies 0.19 eV higher. Among the states within 0.1 eV of the edge, that vertical distance falls to about 0.08 eV.", "Holes, whose edge lies at the zone-boundary point k = (0, 0, 0.5): 50 mₑ at 4° from the normal to the bc plane, 59 at 7° from c and 390 at 5° from the normal to the ac plane, with a harmonic mean of 76. Their density-of-states mass, with all bands and valleys, is 14.0 mₑ. At the edge's own wavevector, the next band of its spin lies 0.08 eV lower. Among the states within 0.1 eV of the edge, that vertical distance falls to about 0.04 eV.", "The remaining notes are on the crystal's structure and ground state.", "The crystal's relaxation began in space group P-3 with 48 atoms in the primitive cell, and didn't keep that symmetry."], "on_the_method": {"known_error": "We have no test on magnets or on bands as narrow as its electrons' and holes', whose masses depend strongly on the functional and the U, and whose real carriers often hop as small polarons."}}, "run_times": {"this_property": ["r²SCAN+U single point with band energies, 7 runs (48 atoms, 64 k-points, spin-polarised): from 1.7 min (bands at 1 k-point) to 8.3 min (bands at 160 k-points) on 16 vCPUs (AMD EPYC), summing to 37 min.", "BoltzTraP2, band interpolation and Boltzmann transport (48 atoms, 26 bands, 141 irreducible k-points): 5 s on 4 vCPUs (AMD EPYC).", "Together these used 9.9 vCPU-hours."]}}